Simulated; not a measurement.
{"formula": "PBr7", "space_group": "Pnma", "property": "surface energy and band edges", "of": {"face": "(0 1 1)", "termination": "Br, with 2 Br at 0.56 Å beneath it as cut"}, "method": {"name": "r²SCAN+rVV10 on a slab, with HSE06 for the band edges that are marked so", "program": "dft", "known_error": "In our tests on ten faces, ionisation energies were on average 0.4 eV off in HSE06 and 0.8 in r²SCAN, and up to 1.1 and 1.7 too low (MgO), and seven faces' affinities 0.3 and 0.4 eV off on average, and up to 0.9 and 1.2; the surface energy is untested."}, "notes": ["The band edges are the crystal's own, and leave out the face's states in the gap.", "Layers, chains or molecules can stay where they began, with forces under the limit, so the outer atoms' moves are unsure.", "The cut breaks 2.6 Br–Br (3.07 Å) bonds per nm², for the two new faces together.", "The slab is bare and stoichiometric. A learned potential (PET-OMat) chose its cut, and r²SCAN+rVV10 relaxed it from the crystal's own positions, with its middle held. A reconstruction may have been missed.", "The remaining notes are on the crystal's structure and ground state.", "The gap of a halide in r²SCAN+rVV10 is typically 25 to 35% too narrow, by our tests."], "values": {"surface_energy_J_per_m2": 0.14, "ionisation_energy_eV": 6.88, "electron_affinity_eV": 5.15, "ionisation_energy_hse06_eV": 7.3, "electron_affinity_hse06_eV": 4.88, "gap_at_face_eV": 1.54, "filled_surface_states_above_valence_top_eV": 0.18, "tensile_surface_stress_averaged_over_directions_N_per_m": 0.0, "outer_atoms_move_out_from_slab_middle_A": {"Br": -0.37}}, "structure": {"cell": {"a": 9.432, "b": 7.595, "c": 14.328}, "sites": [["P", "4c", 0.1124, 0.25, 0.153], ["Br", "4c", 0.0708, 0.25, 0.3017], ["Br", "4c", 0.065, 0.25, 0.5232], ["Br", "4c", 0.0848, 0.25, 0.7985], ["Br", "4c", 0.3121, 0.25, 0.8766], ["Br", "4c", 0.4137, 0.25, 0.4223], ["Br", "8d", 0.2369, 0.0226, 0.1133]], "relaxed_in": "r²SCAN+rVV10", "starting_structure": "a measured one from the Crystallography Open Database", "slab": {"atoms": 96, "thickness_A": 20.1, "surface_cell": {"a": 9.43, "b": 16.22, "gamma": 90.0}}}, "ground_state": {"method": "r²SCAN+rVV10", "program": "dft", "energy_above_hull_meV_per_atom": 0, "magnetic_order": "none"}, "notes_on_the_results": {"notes": ["Another cut of this face gives 0.17 J/m², as the mean of its two sides.", "The remaining notes are on the crystal's structure and ground state.", "Its volume ends 6% smaller than in the measured structure from which it began. The calculation leaves out thermal and zero-point expansion."]}, "run_times": {"this_property": ["The learned potential PET-OMat, first guess at the structure, which DFT may not use (32 atoms): 16 s on 4 vCPUs (AMD EPYC).", "The learned potential PET-OMat, screening and relaxations of candidate slabs, 3 runs (at most 128 atoms): from 2.4 min (1 face) to 13 min (14 faces) on 16 vCPUs, summing to 19 min.", "r²SCAN+rVV10 relaxation in a fixed cell, 11 runs (cell with vacuum): from 38 s (96 atoms, 2 k-points, 8 steps) to 2.9 min (64 atoms, 2 k-points, 26 steps) on 16 vCPUs (AMD EPYC), summing to 16 min.", "r²SCAN+rVV10 single point, 20 runs: from 8 s (32 atoms, 20 k-points) to 59 s (96 atoms, 6 k-points, cell with vacuum) on 16 vCPUs, summing to 9.7 min.", "r²SCAN+rVV10 single point with band energies, 6 runs: from 9 s (32 atoms, 12 k-points, bands at 1 k-point) to 3.1 min (96 atoms, 4 k-points, bands at 12 k-points, cell with vacuum) on 16 vCPUs, summing to 11 min.", "r²SCAN+rVV10 single point with band energies (32 atoms, 8 k-points, bands at 1 k-point): 19 s on 4 vCPUs (AMD EPYC).", "HSE06 single point with band energies (32 atoms, 4 k-points, bands at 2 k-points): 21 s on 32 vCPUs (AMD EPYC).", "HSE06 single point, 5 runs (64 atoms, cell with vacuum): from 58 s (1 k-point) to 92 s (2 k-points) on 16 vCPUs (AMD EPYC), summing to 6.2 min.", "Together these used 17 vCPU-hours.", "These runs were for 6 cuts of its faces together."]}}